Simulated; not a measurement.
{"formula": "RbSc5Te8", "space_group": "C2/m", "property": "effective masses", "method": {"name": "r²SCAN+rVV10 without spin–orbit coupling or phonons, as the bare bands' conductivity masses, averaged over each edge's carriers at 300 K", "program": "The DFT code and BoltzTraP2 26.3.1", "known_error": "In our tests against HSE06 with spin–orbit coupling, r²SCAN's mean masses were 8% off for the electrons of 12 semiconductors and 13% off for the holes of nine, which were mostly too light."}, "notes": ["A carrier's mass is the harmonic mean over directions.", "The distance to the next band is the least at one k-point, among the states within 0.1 eV of the edge.", "Spin–orbit coupling on its heavy atoms can change the masses markedly.", "Coordinates of k are in the reciprocal axes of the conventional cell.", "The remaining notes are on the crystal's structure and ground state.", "Without spin–orbit coupling, a narrow gap in r²SCAN+rVV10 of a compound of Sb, Te, Hg or Tl can be too wide as well as too narrow.", "With spin–orbit coupling a gap in r²SCAN+rVV10 is usually too narrow, so it needn't be nearer the real one than the gap without."], "caution": "Some of these results are doubtful; see the notes after them.", "structure": {"cell": {"a": 21.342, "b": 4.149, "c": 10.239, "beta": 104.3}, "sites": [["Rb", "2a", 0, 0, 0], ["Sc", "2d", 0, 0.5, 0.5], ["Sc", "4i", 0.1557, 0, 0.4766], ["Sc", "4i", 0.2052, 0, 0.845], ["Te", "4i", 0.0749, 0, 0.6659], ["Te", "4i", 0.2623, 0, 0.3415], ["Te", "4i", 0.3361, 0, 0.0015], ["Te", "4i", 0.4156, 0, 0.6865]], "relaxed_in": "r²SCAN+rVV10", "starting_structure": "a calculated one from the Materials Project"}, "values": {"electron_mass_mₑ": 0.77, "electron_masses_by_direction_mₑ": {"along b": 0.5, "at 6° from a": 0.79, "at 6° from the normal to the ab plane": 1.7}, "electron_density_of_states_mass_mₑ": 1.9, "effective_density_of_conduction_states_at_300_K_per_cm3": 6.3e+19, "conduction_bottom_at": "zone-boundary point k = (0.5, 0.5, −0.5)", "distance_to_the_next_conduction_band_eV": 0.22, "hole_mass_mₑ": 0.33, "hole_masses_by_direction_mₑ": {"along b": 0.18, "at 6° from the normal to the bc plane": 0.38, "at 6° from c": 1.1}, "hole_density_of_states_mass_mₑ": 0.42, "effective_density_of_valence_states_at_300_K_per_cm3": 6.7e+18, "valence_top_at": "Γ", "distance_to_the_next_valence_band_eV": 0.01}, "ground_state": {"method": "r²SCAN+rVV10", "program": "dft", "energy_above_hull_meV_per_atom": 0, "magnetic_order": "none"}, "notes_on_the_results": {"notes": ["HSE06 puts the conduction bottom at zone-boundary point k = (1, 0, 0), so the electrons' masses may differ from these."]}, "run_times": {"this_property": ["r²SCAN+rVV10 single point with band energies, 6 runs (14 atoms, 60 k-points): from 19 s (bands at 43 k-points) to 36 s (bands at 264 k-points) on 16 vCPUs (AMD EPYC), summing to 2.9 min.", "BoltzTraP2, band interpolation and Boltzmann transport (14 atoms, 5 bands, 787 irreducible k-points): 35 s on 4 vCPUs (AMD EPYC).", "Together these used 48 vCPU-minutes."]}}